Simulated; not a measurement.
{"material": "amorphous In₂Zn₂O₅ on GaN", "family": "amorphous insulators on GaN and silicon carbide", "design": {"channel": "GaN", "host": "Zn", "guest": "In", "share": 0.5, "nitrogen": 0}, "what": "one cell of amorphous In₂Zn₂O₅", "formula": "In28Zn28O70", "method": "Quenched from the melt with the learned potential PET-MAD, which also gave the vibrations, and relaxed with its cell in r²SCAN (our DFT code). The gap with vibrations is from one snapshot, so its difference from the gap at rest is noisy. A gap is at Γ. It passes over one filled level for every 20 anions, and up to as many empty ones that are spread over fewer than ten atoms. The optical permittivity is from r²SCAN in VASP.", "check_against_measurements": {"summary": "Barriers for holes were compared with 18 photoemission values from three groups, mostly of simple oxides on GaN. A change of insulator within one group's values was 0.63 eV off, against 1.03 eV for predicting no change, but among the metal oxides alone it was hardly better than predicting no change. Barriers for electrons failed the same check (1.6 eV off, no better than no change), and oxynitrides, the interface's own dipole and the other properties are unchecked.", "properties": {"barrier for holes": {"bar": "missed, with an error in a change of 0.63 eV, where 0.5 was allowed and predicting no change gives 1.03", "least_change_taken_as_resolved": "0.65 eV"}}, "failed": {"barrier for electrons": "an error in a change of 1.63 eV, against a bar of 0.50 and 1.60 for predicting no change"}}, "known_limit": "Against 12 measured cases on GaN and SiC, ten of this method's conduction edges were within about 0.8 eV, as often high as low. MgO's was about 3 eV too low, and that of an oxide of Al and Ti 1.5 eV too high. So a change in the barrier for electrons between insulators was no better than predicting none.", "caveats": ["By our own rule, a cell is partly crystallised if its cations' strongest Bragg peak is over half a perfect crystal's. Glassy ones have 0.15 to 0.4 of it, and some lie between.", "The hybrid's gaps of these glasses can miss those of real films by about 2 eV either way. Silica's is 9.9 eV against a measured 8.9 (Afanas'ev and Stesmans, 2000), and MgO's barriers on GaN are 2.3 eV for holes and 0.1 for electrons, against a measured 1.2 and 2.8 (Supardan and colleagues, 2019)."], "quench_ps": 14.7, "partly_crystallised": false, "density_g_cm3": 6.241, "optical_permittivity_zz": 4.722, "gap_ev": {"r2scan": 1.069, "hse06": 2.161, "dielectric_dependent_pbe0": 2.524, "dielectric_dependent_pbe0_with_vibrations": 2.409}, "cations": {"In": {"anions_around": 5.429, "median_bond_angstrom": 2.163}, "Zn": {"anions_around": 4.071, "median_bond_angstrom": 1.99}}, "largest_force_left_ev_angstrom": 0.036, "structure_from_learned_potential": {"lattice_angstrom": [[11.79, 0.0, 0.0], [0.0, 11.79, 0.0], [0.0, 0.0, 11.79]], "sites_fractional": [["Zn", 0.6239, 0.8963, 0.7699], ["O", 0.4821, 0.8931, 0.8651], ["Zn", 0.7014, 0.0772, 0.6294], ["O", 0.4551, 0.2911, 0.1699], ["In", 0.2998, 0.6289, 0.5517], ["Zn", 0.8298, 0.5191, 0.5126], ["Zn", 0.2157, 0.7736, 0.3614], ["In", 0.5351, 0.2055, 0.8828], ["In", 0.9133, 0.9387, 0.7299], ["O", 0.6822, 0.6833, 0.4556], ["O", 0.7532, 0.9243, 0.0709], ["O", 0.0004, 0.5865, 0.7347], ["Zn", 0.2901, 0.3196, 0.1529], ["In", 0.6507, 0.3488, 0.6571], ["O", 0.0486, 0.3234, 0.8207], ["In", 0.0827, 0.6415, 0.1287], ["O", 0.3237, 0.9219, 0.7041], ["Zn", 0.8714, 0.8509, 0.9809], ["O", 0.0398, 0.3419, 0.3319], ["In", 0.9402, 0.0236, 0.4698], ["O", 0.7035, 0.5032, 0.1291], ["O", 0.3707, 0.1608, 0.8862], ["O", 0.0935, 0.0455, 0.3744], ["In", 0.0643, 0.3648, 0.9992], ["O", 0.6774, 0.9973, 0.2814], ["O", 0.087, 0.7728, 0.2593], ["In", 0.0552, 0.1825, 0.2594], ["O", 0.5822, 0.0868, 0.0204], ["O", 0.7541, 0.2304, 0.5756], ["O", 0.9171, 0.4076, 0.0855], ["O", 0.3083, 0.0828, 0.5098], ["In", 0.0778, 0.6804, 0.8723], ["Zn", 0.5417, 0.1393, 0.1706], ["O", 0.4348, 0.8467, 0.1097], ["O", 0.3447, 0.8747, 0.3865], ["O", 0.3221, 0.364, 0.4075], ["In", 0.165, 0.1165, 0.6066], ["Zn", 0.5133, 0.6963, 0.1084], ["O", 0.7909, 0.4399, 0.3695], ["O", 0.1611, 0.7481, 0.5234], ["O", 0.8116, 0.9414, 0.5782], ["O", 0.2098, 0.956, 0.1896], ["In", 0.2888, 0.5361, 0.9691], ["O", 0.6007, 0.7342, 0.736], ["Zn", 0.0508, 0.9313, 0.2452], ["Zn", 0.8414, 0.5188, 0.757], ["O", 0.4235, 0.5614, 0.0912], ["O", 0.4949, 0.3267, 0.7416], ["Zn", 0.3511, 0.0062, 0.8466], ["O", 0.2364, 0.6956, 0.7508], ["Zn", 0.6259, 0.6392, 0.8714], ["O", 0.2506, 0.3514, 0.995], ["In", 0.1684, 0.845, 0.6694], ["O", 0.586, 0.7524, 0.2516], ["In", 0.2812, 0.0453, 0.3346], ["In", 0.4116, 0.9343, 0.5465], ["Zn", 0.042, 0.6396, 0.5735], ["O", 0.0517, 0.9627, 0.6066], ["O", 0.9509, 0.7119, 0.0113], ["O", 0.8834, 0.874, 0.3615], ["O", 0.5988, 0.35, 0.9609], ["O", 0.1619, 0.1045, 0.7826], ["O", 0.4288, 0.7513, 0.5872], ["In", 0.2389, 0.2628, 0.8335], ["In", 0.911, 0.2552, 0.7078], ["O", 0.4336, 0.52, 0.605], ["O", 0.0039, 0.1783, 0.569], ["In", 0.4877, 0.3286, 0.3459], ["Zn", 0.4276, 0.4751, 0.7701], ["O", 0.236, 0.1838, 0.2266], ["O", 0.2362, 0.4713, 0.1938], ["O", 0.4508, 0.6031, 0.8662], ["Zn", 0.8017, 0.0885, 0.2494], ["Zn", 0.7962, 0.799, 0.4921], ["O", 0.2279, 0.2879, 0.6484], ["In", 0.6801, 0.5872, 0.2985], ["In", 0.3788, 0.3373, 0.5753], ["In", 0.746, 0.8447, 0.235], ["O", 0.1567, 0.5148, 0.54], ["O", 0.5251, 0.4949, 0.2909], ["O", 0.0241, 0.5591, 0.2758], ["O", 0.8183, 0.6828, 0.2223], ["Zn", 0.4697, 0.8761, 0.2727], ["O", 0.7879, 0.3557, 0.7893], ["O", 0.7744, 0.8906, 0.8376], ["In", 0.5779, 0.9055, 0.0185], ["Zn", 0.1009, 0.993, 0.8847], ["O", 0.0824, 0.201, 0.0689], ["In", 0.1108, 0.4379, 0.6944], ["Zn", 0.9663, 0.3021, 0.4701], ["O", 0.7103, 0.5171, 0.6333], ["O", 0.2398, 0.9759, 0.9669], ["O", 0.7682, 0.5568, 0.9012], ["Zn", 0.7909, 0.6347, 0.0529], ["O", 0.6401, 0.7285, 0.009], ["O", 0.1037, 0.5353, 0.9766], ["O", 0.9427, 0.4066, 0.5963], ["O", 0.4556, 0.0476, 0.2822], ["O", 0.0487, 0.8418, 0.803], ["O", 0.5407, 0.3121, 0.5132], ["O", 0.264, 0.4536, 0.7988], ["O", 0.623, 0.0782, 0.7836], ["In", 0.1711, 0.4663, 0.3598], ["In", 0.5778, 0.639, 0.587], ["In", 0.5458, 0.431, 0.1061], ["O", 0.8084, 0.2035, 0.0033], ["Zn", 0.372, 0.5547, 0.2524], ["O", 0.9487, 0.0504, 0.1879], ["O", 0.6273, 0.2167, 0.3115], ["O", 0.2147, 0.7099, 0.0186], ["O", 0.5713, 0.0065, 0.5414], ["O", 0.8765, 0.174, 0.3714], ["O", 0.8491, 0.1007, 0.7526], ["O", 0.9071, 0.6651, 0.4935], ["In", 0.7594, 0.0656, 0.9079], ["In", 0.7751, 0.3808, 0.9753], ["O", 0.9491, 0.9942, 0.9388], ["Zn", 0.5829, 0.0722, 0.395], ["In", 0.4077, 0.7549, 0.7753], ["Zn", 0.9443, 0.1228, 0.0386], ["Zn", 0.2152, 0.0898, 0.0843], ["Zn", 0.9112, 0.4395, 0.247], ["Zn", 0.743, 0.2772, 0.4128], ["Zn", 0.9503, 0.7033, 0.3344], ["Zn", 0.2728, 0.8528, 0.0744], ["O", 0.2872, 0.622, 0.3708]]}, "structure_after_r2scan": {"lattice_angstrom": [[11.668, 0.003, -0.131], [0.003, 11.799, -0.119], [-0.131, -0.119, 11.918]], "sites_fractional": [["Zn", 0.623, 0.8961, 0.7732], ["O", 0.4828, 0.8934, 0.8671], ["Zn", 0.6998, 0.0774, 0.6267], ["O", 0.4529, 0.2903, 0.1685], ["In", 0.3034, 0.6255, 0.5468], ["Zn", 0.8329, 0.517, 0.5128], ["Zn", 0.2158, 0.7728, 0.3646], ["In", 0.5383, 0.2052, 0.8812], ["In", 0.9119, 0.9357, 0.7237], ["O", 0.68, 0.681, 0.4558], ["O", 0.7562, 0.9248, 0.0767], ["O", 0.0009, 0.5891, 0.7347], ["Zn", 0.2861, 0.3174, 0.1493], ["In", 0.6521, 0.3508, 0.6557], ["O", 0.0498, 0.3254, 0.8188], ["In", 0.0832, 0.639, 0.1299], ["O", 0.3254, 0.9228, 0.7026], ["Zn", 0.8748, 0.8565, 0.984], ["O", 0.0374, 0.3411, 0.3342], ["In", 0.9408, 0.022, 0.4693], ["O", 0.7021, 0.5033, 0.1284], ["O", 0.3728, 0.1627, 0.8796], ["O", 0.0948, 0.0455, 0.3751], ["In", 0.0636, 0.3658, 0.9982], ["O", 0.6748, 0.9914, 0.2851], ["O", 0.0871, 0.772, 0.26], ["In", 0.0574, 0.1823, 0.262], ["O", 0.5794, 0.0888, 0.0207], ["O", 0.7543, 0.2294, 0.5757], ["O", 0.9172, 0.4091, 0.0849], ["O", 0.3101, 0.0812, 0.5107], ["In", 0.0771, 0.685, 0.876], ["Zn", 0.5362, 0.1384, 0.1692], ["O", 0.4374, 0.8476, 0.1079], ["O", 0.3467, 0.8742, 0.3849], ["O", 0.3203, 0.3632, 0.4102], ["In", 0.1673, 0.1133, 0.6071], ["Zn", 0.5129, 0.6952, 0.1046], ["O", 0.79, 0.439, 0.3685], ["O", 0.1655, 0.7468, 0.5263], ["O", 0.81, 0.9391, 0.5743], ["O", 0.2059, 0.9569, 0.1873], ["In", 0.2882, 0.538, 0.9653], ["O", 0.6012, 0.7331, 0.7388], ["Zn", 0.0483, 0.9294, 0.2442], ["Zn", 0.8428, 0.5211, 0.7592], ["O", 0.421, 0.5604, 0.0907], ["O", 0.4968, 0.3258, 0.7386], ["Zn", 0.35, 0.0067, 0.8468], ["O", 0.2344, 0.7003, 0.7613], ["Zn", 0.6271, 0.641, 0.8737], ["O", 0.2501, 0.352, 0.9926], ["In", 0.1682, 0.8437, 0.6739], ["O", 0.5849, 0.748, 0.251], ["In", 0.281, 0.0435, 0.3351], ["In", 0.4114, 0.9318, 0.5473], ["Zn", 0.044, 0.6397, 0.5748], ["O", 0.0523, 0.9592, 0.6049], ["O", 0.9515, 0.7159, 0.014], ["O", 0.8851, 0.8734, 0.3613], ["O", 0.595, 0.3537, 0.9588], ["O", 0.1614, 0.1039, 0.7813], ["O", 0.4296, 0.7507, 0.5881], ["In", 0.2384, 0.264, 0.8318], ["In", 0.9115, 0.2552, 0.7045], ["O", 0.4358, 0.5197, 0.6084], ["O", 0.0047, 0.1758, 0.5686], ["In", 0.484, 0.3284, 0.3449], ["Zn", 0.4319, 0.4743, 0.7719], ["O", 0.2378, 0.1845, 0.2303], ["O", 0.2322, 0.4687, 0.1938], ["O", 0.4525, 0.6041, 0.8679], ["Zn", 0.7995, 0.0819, 0.2537], ["Zn", 0.7961, 0.7969, 0.4878], ["O", 0.2287, 0.2865, 0.6485], ["In", 0.6794, 0.5859, 0.2984], ["In", 0.3795, 0.335, 0.576], ["In", 0.7452, 0.8409, 0.2335], ["O", 0.158, 0.5139, 0.5407], ["O", 0.5241, 0.492, 0.2896], ["O", 0.0251, 0.5578, 0.2748], ["O", 0.8189, 0.6799, 0.2247], ["Zn", 0.4703, 0.8742, 0.271], ["O", 0.7893, 0.3574, 0.7881], ["O", 0.7773, 0.8921, 0.8369], ["In", 0.5802, 0.9087, 0.0202], ["Zn", 0.0979, 1.0, 0.8849], ["O", 0.0818, 0.2048, 0.0726], ["In", 0.1113, 0.4396, 0.6936], ["Zn", 0.9674, 0.2983, 0.4701], ["O", 0.7143, 0.5181, 0.6328], ["O", 0.2407, 0.9795, 0.9669], ["O", 0.7699, 0.5579, 0.9028], ["Zn", 0.7919, 0.6357, 0.0559], ["O", 0.6416, 0.7307, 0.0115], ["O", 0.1007, 0.5364, 0.9751], ["O", 0.9447, 0.4045, 0.5954], ["O", 0.4527, 0.0467, 0.2791], ["O", 0.0458, 0.8452, 0.8042], ["O", 0.5417, 0.3154, 0.5109], ["O", 0.2661, 0.455, 0.7992], ["O", 0.6239, 0.0777, 0.7808], ["In", 0.1706, 0.4651, 0.3587], ["In", 0.581, 0.6388, 0.5883], ["In", 0.5436, 0.4281, 0.1074], ["O", 0.8052, 0.2084, 0.9967], ["Zn", 0.3703, 0.5548, 0.2491], ["O", 0.9473, 0.0528, 0.1904], ["O", 0.6234, 0.2142, 0.3125], ["O", 0.2138, 0.7099, 0.0221], ["O", 0.5697, 0.0085, 0.5378], ["O", 0.8746, 0.1722, 0.3739], ["O", 0.8531, 0.0994, 0.748], ["O", 0.9086, 0.6638, 0.4912], ["In", 0.7664, 0.068, 0.8996], ["In", 0.7731, 0.3852, 0.9726], ["O", 0.9487, 0.001, 0.9451], ["Zn", 0.5796, 0.0715, 0.3933], ["In", 0.409, 0.7537, 0.7758], ["Zn", 0.9388, 0.1296, 0.0472], ["Zn", 0.2124, 0.0898, 0.0869], ["Zn", 0.909, 0.4386, 0.2466], ["Zn", 0.7414, 0.2766, 0.414], ["Zn", 0.9533, 0.7023, 0.3358], ["Zn", 0.2729, 0.8555, 0.0724], ["O", 0.2869, 0.62, 0.3695]]}, "run_times": ["r²SCAN and HSE06 on the channel's crystal in our DFT code (4 atoms): 11 s on 16 vCPUs (Intel Xeon).", "melt, quench and vibrations of the glass with PET-MAD, 6 runs (126 atoms): 2,170 to 3,081 s each on 4 vCPUs (AMD EPYC).", "r²SCAN relaxation of the glass in our DFT code, 6 runs (126 atoms): 197 to 872 s each on 16 vCPUs (AMD EPYC).", "levels of the glass in our DFT code, once with HSE06 and twice with dielectric-dependent PBE0, 6 runs (126 atoms): 428 to 896 s each on 16 vCPUs (AMD EPYC, Intel Xeon).", "melt and quench of the insulator on the channel with PET-MAD, 10 runs (312 atoms): 725 to 1,678 s each on 16 vCPUs (AMD EPYC, Intel Xeon).", "r²SCAN relaxation of the stack in our DFT code, 10 runs (402 atoms): 415 to 850 s each on 16 vCPUs (AMD EPYC, Intel Xeon)."]}